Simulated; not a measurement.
{"formula": "IrSi3", "space_group": "P6_3mc", "property": "relaxed structure and ground state", "method": {"name": "optB86b-vdW", "program": "VASP 6.6.1", "in_general": "The crystal is relaxed with density functional theory in VASP, a plane-wave PAW code, using optB86b-vdW, a nonlocal van der Waals functional, with spin. DFT starts from a learned potential's guess (PET-MAD or PET-OMat) where that lies near the starting structure, and from the starting structure too where the guess goes far. A few collinear magnetic orders are tried wherever a moment survives, and the relaxation keeps the starting symmetry unless such an order lowers it. All this is at 0 K, for perfectly ordered crystals, without zero-point energy, spin–orbit coupling or a Hubbard U. VASP gives the energies, forces and stresses, and our own optimiser moves the atoms and the cell, with the stress corrected for the finite cutoff."}, "values": {"volume_Å3_per_atom": 15.7, "density_g_per_cm3": 7.31, "formation_energy_eV_per_atom": 0.127, "band_gap_eV": 0.0, "magnetic_order": "none"}, "structure": {"cell": {"a": 4.774, "c": 6.364}, "sites": [["Ir", "2b", "1/3", "2/3", 0], ["Si", "6c", 0.1671, 0.8329, 0.3281]], "relaxed_in": "optB86b-vdW", "starting_structure": "a calculated one from the Materials Project", "before_relaxation": {"space_group": "P6_3mc", "cell": {"a": 4.778, "c": 6.423}, "sites": [["Ir", "2b", "1/3", "2/3", 0], ["Si", "6c", 0.1673, 0.8327, 0.3268]]}}, "notes_on_the_results": {"notes": ["Relaxed IrSi₃: space group P6_3mc, 8 atoms in the primitive cell, 15.70 Å³ per atom, 7.31 g/cm³", "Neighbours: Ir has 9 Si (3 at 2.50 and 6 at 2.63 Å). Si has 4 Si (2 at 2.38 and 2 at 2.39 Å) and 3 Ir (1 at 2.50 and 2 at 2.63 Å).", "Formation energy: 0.127 eV per atom, from fcc Ir (space group Fm-3m) and Si (space group Fd-3m).", "Magnetism: no moments survive from a start with parallel spins.", "Band gap (optB86b-vdW): none, so it is a metal. The density of states at the Fermi level, averaged over about 0.1 eV, is 0.80 per eV per atom."]}, "run_times": {"this_calculation": ["The learned potential PET-MAD, first guess at the structure, which DFT may not use (8 atoms): 11 s on 4 vCPUs (Intel Xeon).", "VASP, optB86b-vdW single point, 2 runs (8 atoms): 23 s (48 k-points, spin-polarised, light settings) and 46 s (567 k-points) on 16 vCPUs.", "The learned potential PET-OMat, finite-difference Hessian to precondition DFT's relaxation (8 atoms): 8 s on 4 vCPUs (Intel Xeon).", "VASP, optB86b-vdW relaxation (8 atoms, 245 k-points, 4 steps): 78 s on 16 vCPUs (Intel Xeon).", "VASP, optB86b-vdW single point with band energies (8 atoms, 384 k-points, bands at 104 k-points): 67 s on 16 vCPUs (Intel Xeon).", "Together these used 58 vCPU-minutes."]}}